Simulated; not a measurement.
{"formula": "V8Sn", "space_group": "I4/mmm", "property": "magnetic moments under pressure", "method": {"name": "r²SCAN, from cells of slightly less and more volume with the shape and atoms relaxed, at 0 K", "program": "dft", "known_error": "In our tests of r²SCAN on three strongly magnetic metals, the net moment's fall with pressure was within 12% of the measured one in two of them, but three times too small in YFe₂, and in 29 crystals whose d ln m/d ln V was 1 or more, another meta-GGA found no magnetic order in half, and typically differed by a factor of two in the rest."}, "notes": ["The values leave out spin–orbit coupling."], "caution": "The crystal's structure or ground state is in some doubt; see the notes after the results.", "structure": {"cell": {"a": 9.125, "c": 3.079}, "sites": [["V", "8h", 0.3219, 0.3219, 0], ["V", "8i", 0.3402, 0, 0], ["Sn", "2a", 0, 0, 0]], "relaxed_in": "r²SCAN", "starting_structure": "a calculated one from the Alexandria database"}, "values": {"log_moment_slope_with_log_volume": 15.3, "hydrostatic_bulk_modulus_GPa": 162}, "ground_state": {"method": "r²SCAN", "program": "dft", "energy_above_hull_meV_per_atom": 32, "magnetic_order": "antiferromagnetic", "kind_of_order_is_decided_in_this_method": false}, "notes_on_the_results": {"notes": ["With 2% less and more volume (steps of 0.02 in ln V), and the shape and atoms relaxed, in the same magnetic order, the pressure changes by +3.38 and −3.09 GPa, which is a bulk modulus of 162 GPa. Each 1% of volume changes a by 0.32% and c by 0.36%.", "The integral of the spin density's size, which is 0.30 μB per atom, changes by −34.52% when squeezed and by +26.58% when stretched, so d ln m/d ln V is 15.28.", "The remaining notes are on the crystal's structure and ground state.", "The magnetic order is undecided, since the lowest states are too close to rank with confidence. Only some starts reach its moments, and DFT often gives such a metal moments that the real one lacks, so this one's may not be real."]}, "run_times": {"this_property": ["r²SCAN relaxation in a fixed cell, 8 runs (18 atoms, 405 k-points, spin-polarised): from 68 s (1 step) to 2.5 min (4 steps) on 16 vCPUs (AMD EPYC), summing to 16 min."]}}